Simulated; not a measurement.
{"formula": "Ra2YbB6O12", "space_group": "R-3", "property": "optical response and colour of a metal", "method": {"name": "r²SCAN", "program": "dft", "known_error": "In our tests on 21 metals, its reflectance near 633 nm missed the measured one by 4 percentage points in the median, but by 19 to 28 in copper, TiN and AuAl₂, and in an earlier test by 38 in VN."}, "notes": ["The spectrum is that of independent particles, without local fields or spin–orbit coupling. The free electrons' damping isn't calculated, but taken as 0.1 eV. The transitions between bands are smeared by 0.1 eV, and their lifetimes, which would smooth peaks and dips, are left out.", "A reflectance is a flat surface's at normal incidence, and the colour is that of its mirror reflection in daylight. They and ε are means over polarisations. The film is free-standing and has that mean ε, and the sunlight is AM1.5G. The sphere is far smaller than the wavelength, and a value for a range is a mean over photon energy.", "Correlation, which makes the electrons of a narrow f band heavier, is left out, so the real plasma energies are probably lower. r²SCAN misplaces the f levels of Yb, so the transitions from or to them are unreliable.", "The remaining notes are on the crystal's structure and ground state.", "Nearly all the compounds of Ra from which the hull is built are copies of like elements' compounds, so a missing competing phase is likelier than usual.", "r²SCAN binds trivalent Yb too weakly, by about 0.6 eV for each Yb atom beyond its usual error, and divalent YbCl₂ by 0.4, in our tests against measurement."], "caution": "Some of these results are doubtful; see the notes after them.", "values": {"unscreened_plasma_energy_of_free_electrons_eV": null, "polarisation_of_plasmon_and_onset": "none, as they are those of the mean ε", "lowest_plasmon_eV": null, "interband_onset_eV": 1.47, "reflectance_percent": {"450 nm": 7, "550 nm": 6, "633 nm": 6, "650 nm": 6}, "permittivity_at_633_nm": {"ε1": 2.7, "ε2": 0.5}, "interband_ε2": {"0.5 eV": 0.13, "0.75 eV": 0.11, "1 eV": 0.2, "1.25 eV": 0.55, "1.5 eV": 1.0, "2 eV": 0.48, "3 eV": 0.3, "5 eV": 0.07}, "colour_CIELAB": {"L*": 30, "a*": 2, "b*": -2, "C*": 3}, "sunlight_absorbed_by_an_opaque_piece_percent": 93, "daylight_through_a_10_nm_film_percent": 95, "width_of_hyperbolic_range_eV": 0.0, "absorption_of_a_small_sphere_in_water_um2_per_um3": {"400 to 700 nm": 2.4, "700 to 1350 nm": 2.4}, "mean_interband_ε2_from_800_to_2500_nm": 0.38}, "structure": {"cell": {"a": 7.296, "c": 17.772}, "sites": [["Ra", "6c", 0, 0, 0.2119], ["Yb", "3a", 0, 0, 0], ["B", "18f", 0.0498, 0.216, 0.5845], ["O", "18f", 0.01, 0.7573, 0.086], ["O", "18f", 0.0475, 0.2082, 0.4137]], "relaxed_in": "r²SCAN", "starting_structure": "a guess, made by putting other elements into another crystal's structure, with its cell estimated from like compounds, by learned potentials and a fit to DFT's volumes"}, "ground_state": {"method": "r²SCAN", "program": "dft", "energy_above_hull_meV_per_atom": 0, "magnetic_order": "none"}, "notes_on_the_results": {"notes": ["In this method it is a semimetal, whose few free carriers depend on how the Fermi level is smeared. Their plasma energy comes out about 0.7 eV (0.6 across c and 0.8 along c), which is too rough to count as a value, and the plasmon gets none either.", "Up to 8 eV, the mean ε₂ of the transitions between bands has a local peak of 1.1 at 1.6 eV. It first reaches 1 at 1.47 eV.", "At 633 nm, depending on the polarisation, it reflects 7% across c and 5% along c, a contrast of 2 points.", "Between 0.5 and 5 eV, a small sphere of it in water absorbs with its most prominent peak at 1.72 eV, where its cross-section for each volume is 4.3 μm² per μm³ and ε is 2.6 + 0.96i for the polarisation that absorbs most. The sphere's plasmon needs ε₁ near −3.5 and a small ε₂.", "From 0.32 eV to 0.42 eV, ε₁ is negative for one polarisation and positive for another. But to count as hyperbolic it has to be larger in size than ε₂ in both, and no such range is 0.05 eV wide. Within that stretch it comes nearest at 0.36 eV, where ε is 0.68 + 0.91i across c and −1.1 + 1.5i along c.", "The remaining notes are on the crystal's structure and ground state.", "r²SCAN puts ytterbium's filled 4f states too high, which often closes a gap. In that functional the crystal's electrons nearly fill whole bands, so the real one may well be a semiconductor.", "Spin–orbit coupling takes the ground state's density of states at the Fermi level from 0.15 to 0.00 per eV per atom."]}, "run_times": {"this_property": ["r²SCAN single point with independent-particle optics (21 atoms, 6×6×6 k-mesh, 101 empty bands, k·p interpolation between the k-points): 20 min on 16 vCPUs (Intel Xeon)."]}}